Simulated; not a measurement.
{"formula": "AgSO4", "space_group": "Pnma", "property": "relaxed structure and formation energy", "method": {"name": "r²SCAN", "program": "dft", "known_error": "On oxides and halides in our tests, it missed measured formation enthalpies by 0.07 eV per atom and volumes by 1% on average. Its competing phases and elements may have used any of our builds. Put on one zero, their energies agreed within 0.13 meV per atom in nine of ten, but about one magnetic run in fifty ended in another state."}, "notes": ["DFT took every step of the relaxation. No distortion of lower symmetry was looked for, except any that an order of spins or orbitals brings, so the crystal may be unstable against one.", "The hull is built from a list of measured and predicted phases of these elements, in the same method. Most of those were relaxed by a learned potential and then loosely by DFT, which in a few left the potential's cell as it was.", "In our tests the cohesive energies of 22 transition metals missed by 0.4 eV per atom on average, and a compound carries its elements' errors in proportion.", "A label such as O1 counts that element's sites, in the structure's order.", "The formation energy is relative to fcc Ag, orthorhombic S₈ and O₂ molecules.", "r²SCAN can choose the wrong magnetic order, or give one to a crystal that really has none."], "caution": "Some of these results are doubtful; see the notes after them.", "values": {"formation_energy_eV_per_atom": -1.008, "energy_above_hull_meV_per_atom": 0, "cohesive_energy_eV_per_atom": 3.87, "band_gap_eV": 0.43, "gap_is_direct": true, "least_direct_gap_eV": 0.43, "density_g_per_cm3": 4.18, "volume_Å3_per_atom": 13.49, "magnetic_order": "antiferromagnetic", "kind_of_order_is_decided_in_this_method": true, "net_moment_μB_per_formula_unit": 0.0, "dimensions_of_bonding": 3, "is_polar": false, "nearest_neighbours_Å": {"S–O": 1.45, "Ag–O": 2.16}, "neighbours": {"Ag": "6 O (2 at 2.16, 2 at 2.19 and 2 at 2.59 Å) [AgO₆ octahedron, uneven bonds, angles 75 to 105°]", "S": "4 O (1 at 1.45, 2 at 1.47 and 1 at 1.54 Å)", "O1": "1 S at 1.45 Å and 2 Ag at 2.59 Å", "O2": "1 S at 1.54 Å and 2 Ag at 2.19 Å", "O3": "1 S at 1.47 Å and 1 Ag at 2.16 Å (S–O–Ag 138°)"}, "shortest_distances_of_other_pairs_Å": {"Ag–Ag": 3.64}, "lowest_mixture_of_other_formulas": [{"formula": "Ag2S2O7", "space_group": "P-1", "share_of_atoms": 0.917, "formation_energy_eV_per_atom": -1.082, "structure_is_from": "the Materials Project"}, {"formula": "O2", "space_group": "C2/m", "share_of_atoms": 0.083, "formation_energy_eV_per_atom": -0.028, "structure_is_from": "the Materials Project"}], "energy_above_that_mixture_meV_per_atom": -14}, "structure": {"cell": {"a": 8.721, "b": 7.282, "c": 5.097}, "sites": [["Ag", "4a", 0, 0, 0], ["S", "4c", 0.189, 0.25, 0.461], ["O", "4c", 0.142, 0.25, 0.7343], ["O", "4c", 0.3654, 0.25, 0.4435], ["O", "8d", 0.1411, 0.0796, 0.3286]], "relaxed_in": "r²SCAN", "before_relaxation": {"source": "a guess, made by putting other elements into another crystal's structure, and relaxing or resizing it with learned potentials", "space_group": "Pnma", "cell": {"a": 8.823, "b": 7.181, "c": 5.167}, "sites": [["Ag", "4a", 0, 0, 0], ["S", "4c", 0.1923, 0.25, 0.4469], ["O", "4c", 0.1341, 0.25, 0.7089], ["O", "4c", 0.368, 0.25, 0.4515], ["O", "8d", 0.1544, 0.078, 0.3057]]}}, "notes_on_the_results": {"notes": ["Through its 6 O, Ag shares edges with 2 Ag, and corners with 6 S. Through its 4 O, S shares corners with 6 Ag.", "Started from a learned potential's guess instead, DFT ends with 20 of the 24 atoms over 0.15 Å from the places that are given, by up to 0.79 Å for O, in a cell that is strained by up to 7%. That is 67 meV higher for all 24 atoms together, though on another k-mesh.", "Another structure of this formula, one from the Materials Project in space group C2/c, lies 5 meV per atom below the crystal, which counts as a tie, and its volume is about 3% smaller.", "Another structure of this formula, one from the Materials Project in space group P-1, is level with the crystal, and its volume is about 2% larger.", "The band gap is direct, at the zone-boundary point k = (0, 0.5, 0). Here k is in the reciprocal axes of the conventional cell.", "Without a U, the gap in r²SCAN of a compound with moments on an open d shell can be several times too narrow."]}, "run_times": {"relaxation_and_ground_state": ["The learned potential PET-MAD, first guess at the structure, which DFT may not use (24 atoms): 18 s on 4 vCPUs (AMD EPYC).", "r²SCAN single point, 16 runs (24 atoms): from 10 s (60 k-points, light settings) to 25 s (36 k-points, spin-polarised) on 4 vCPUs (AMD EPYC), summing to 4.6 min.", "r²SCAN single point, 35 runs: from 7 s (24 atoms, 60 k-points, spin-polarised, light settings) to 36 s (24 atoms, 120 k-points, spin-polarised) on 16 vCPUs, summing to 12 min.", "r²SCAN relaxation, 11 runs: from 11 s (24 atoms, 120 k-points, 5 steps) to 57 s (48 atoms, 36 k-points, spin-polarised, 8 steps) on 16 vCPUs (AMD EPYC), summing to 5.4 min.", "r²SCAN single point with band energies, 2 runs (24 atoms, 120 k-points, spin-polarised): 16 s (bands at 5 k-points) and 42 s (bands at 141 k-points) on 16 vCPUs (AMD EPYC).", "Together these used 5.2 vCPU-hours."]}}